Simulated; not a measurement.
{"formula": "Pr6Mg23C", "space_group": "Fm-3m", "property": "Bader charges", "method": {"name": "r²SCAN, with Bader's analysis of the density", "program": "our DFT code", "known_error": "In our tests on ten compounds of lanthanides with 4f in the core, our DFT code's charge on the lanthanide was 0.03 to 0.08 e higher than VASP's, and no other element's differed by more."}, "notes": ["Sites are numbered by element in the order of the structure's list, and are given only where an element's atoms differ by 0.05 e or more.", "A Bader charge is not an oxidation state: in a salt it's usually smaller, and in an alloy it also counts how the atoms share the space.", "Our own script averages the atoms' charges, and gives any maximum of the density on a bond between two like atoms of a non-metal or metalloid to those atoms.", "Electrons between the atoms, as in an electride, count as an atom's unless the density has a maximum there.", "The remaining notes are on the crystal's structure and ground state.", "Pr is calculated as trivalent, with its 4f electrons held in the core, so their moment and levels are left out. Its PAW file is pslibrary's, regenerated with an added f projector that was set by agreement with VASP."], "structure": {"cell": {"a": 14.433}, "sites": [["Pr", "24e", 0.3157, 0, 0], ["Mg", "4a", 0, 0, 0], ["Mg", "24d", 0, 0.25, 0.25], ["Mg", "32f", 0.1207, 0.1207, 0.1207], ["Mg", "32f", 0.328, 0.328, 0.328], ["C", "4b", 0.5, 0.5, 0.5]], "relaxed_in": "r²SCAN", "starting_structure": "a measured one from the Crystallography Open Database"}, "values": {"mean_charges_e": {"Pr": 1.12, "Mg": -0.2, "C": -2.11}, "charges_of_unlike_sites_e": {"Mg1": -1.33, "Mg2": -0.08, "Mg3": 0.52, "Mg4": -0.87}, "mean_basin_volumes_Å3": {"Pr": 27.3, "Mg": 24.7, "C": 20.4}}, "ground_state": {"method": "r²SCAN", "program": "our DFT code", "energy_above_hull_meV_per_atom": 0, "magnetic_order_without_4f_moments": "none"}, "run_times": {"this_property": ["Our DFT code, r²SCAN single point with Bader charges (30 atoms, 5×5×5 k-mesh): 49 s on 16 vCPUs (AMD EPYC)."]}}